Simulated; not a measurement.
{"formula": "CeNdS3", "space_group": "Pnma", "property": "electric field gradients and quadrupole couplings", "method": {"name": "r²SCAN", "program": "our DFT code", "known_error": "In our tests on 74 crystals, none a known magnet or with a U, 83 quadrupole couplings lay typically 10% from the measured ones, but small ones can be far off, and in four salts with nearly degenerate d orbitals Fe's Mössbauer splittings were mostly 1.6 to 3 times too large."}, "notes": ["The gradients are for atoms at rest. Vzz is the tensor's principal value of largest size. A coupling is the size of eQVzz/h, for the isotope's tabulated quadrupole moment Q (Stone, IAEA, INDC(NDS)-0833, 2021). A site's number counts its element's sites in the structure's order.", "Spin–orbit coupling is left out, which can move the gradients at and beside Ce. In our tests it moved some heavy elements' by next to nothing, and Bi's in Bi₂Se₃ by over half.", "The gradients are those of the magnetic state, whose order, uneven filling of the orbitals or slight distortion can give a site a gradient or an asymmetry that the structure's symmetry forbids. Where it makes a site's atoms differ, the largest is given. An NQR line leaves out the hyperfine field of that order, which would split it.", "Any hyperfine field from the 4f moments of Nd is left out.", "The remaining notes are on the crystal's structure and ground state.", "Nd is calculated as trivalent, with its 4f electrons held in the core, so their moment and levels are left out. Its PAW file is pslibrary's, regenerated with an added f projector that was set by agreement with VASP.", "r²SCAN leaves the 4f electron of trivalent Ce at the Fermi level, which can make an insulator a metal. A partly filled 4f shell has several states in r²SCAN, and a calculation can end in one that is up to 0.1 eV per atom above the lowest.", "Beside the open 4f shell of trivalent Ce, Eu or Yb, the gap in r²SCAN usually opens at the 4f levels, and was 4 to 8 times too narrow in our tests on five oxides.", "r²SCAN can choose the wrong magnetic order, or give one to a crystal that really has none."], "caution": "The crystal's structure or ground state is in some doubt; see the notes after the results.", "structure": {"cell": {"a": 7.542, "b": 4.093, "c": 15.646}, "sites": [["Ce", "4c", 0.1424, 0.25, 0.2059], ["Nd", "4c", 0.2639, 0.25, 0.9564], ["S", "4c", 0.0117, 0.25, 0.3918], ["S", "4c", 0.1485, 0.25, 0.7805], ["S", "4c", 0.3739, 0.25, 0.5674]], "relaxed_in": "r²SCAN", "starting_structure": "a guess, made by putting other elements into another crystal's structure, and relaxing or resizing it with learned potentials"}, "values": {"sites": {"Ce": {"Vzz_1e21_V_per_m2": null}, "Nd": {"Vzz_1e21_V_per_m2": null}, "S1": {"Vzz_1e21_V_per_m2": -3.46, "asymmetry": 0.26, "Vzz_axis": "along b", "isotope": "33S", "quadrupole_coupling_size_MHz": 5.8, "highest_NQR_line_MHz": 2.93}, "S2": {"Vzz_1e21_V_per_m2": 2.84, "asymmetry": 0.72, "Vzz_axis": "along b", "isotope": "33S", "quadrupole_coupling_size_MHz": 4.77, "highest_NQR_line_MHz": 2.58}, "S3": {"Vzz_1e21_V_per_m2": -2.39, "asymmetry": 0.79, "Vzz_axis": "towards a neighbouring Nd", "isotope": "33S", "quadrupole_coupling_size_MHz": 4.01, "highest_NQR_line_MHz": 2.21}}}, "ground_state": {"method": "r²SCAN", "program": "our DFT code", "energy_above_hull_meV_per_atom": 0, "magnetic_order_without_the_4f_moments_of_Nd": "ferromagnetic", "kind_of_order_is_decided_in_this_method": false}, "notes_on_the_results": {"notes": ["In 10²¹ V/m², Vzz comes out as −6.39 (asymmetry 0.17) at Ce. That isn't given as a value, since the f shell may be partly filled, and this calculation can't be relied on for which of its orbitals are filled.", "In 10²¹ V/m², Vzz comes out as −5.94 (asymmetry 0.38) at Nd. That isn't given as a value, since the 4f electrons are frozen as a round shell, which leaves out their own gradient.", "By Löwdin's projections, S1's p orbital along the axis of Vzz holds 1.64 electrons, and the two across it 1.57 each on average; S2's p orbital along the axis of Vzz holds 1.54 electrons, and the two across it 1.59 each on average; S3's p orbital along the axis of Vzz holds 1.63 electrons, and the two across it 1.57 each on average. These counts move charge from anions to cations, so they compare only between sites with like neighbours, and to about 0.03 electron. In our tests an imbalance of under 0.2 electron followed the gradient poorly.", "The remaining notes are on the crystal's structure and ground state.", "Learned potentials relaxed some other structures of this formula and put them higher, and DFT didn't calculate them, so one may still be lower.", "The magnetic order is undecided, since the lowest states are too close to rank with confidence.", "The gap depends on the order: in r²SCAN and on the same k-points, another state, with opposed spins and no net moment, has a gap that is 0.09 eV wider."]}, "run_times": {"this_property": ["Our DFT code, r²SCAN single point with electric field gradients (20 atoms, 120 k-points, spin-polarised): 5.0 min on 16 vCPUs (AMD EPYC).", "Our DFT code, r²SCAN single point (20 atoms, 120 k-points, spin-polarised): 4.9 min on 16 vCPUs (AMD EPYC).", "Together these used 2.6 vCPU-hours."]}}